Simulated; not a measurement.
{"formula": "C12H28N2O4Pd", "space_group": "P-1", "property": "Bader charges", "method": {"name": "r²SCAN+rVV10, with Bader's analysis of the density", "program": "our DFT code", "known_error": "In our tests on over 100 crystals, our DFT code's and VASP's mean charges of an element differed by 0.01 e in the median, and by about 0.3 e at most, in perchlorates, where our DFT code's match a calculation with all the electrons."}, "notes": ["Sites are numbered by element in the order of the structure's list, and are given only where an element's atoms differ by 0.05 e or more.", "A Bader charge is not an oxidation state: in a salt it's usually smaller, and in an alloy it also counts how the atoms share the space.", "Our own script averages the atoms' charges, and gives any maximum of the density on a bond between two like atoms of a non-metal or metalloid to those atoms.", "The remaining notes are on the crystal's structure and ground state.", "In a crystal of molecules, the gap in r²SCAN+rVV10 was typically 35 to 45% narrower than by G₀W₀ in our tests."], "values": {"mean_charges_e": {"N": -1.07, "H": 0.06, "Pd": 0.82, "C": 0.38, "O": -1.23}, "charges_of_unlike_sites_e": {"H1": 0.04, "H2": 0.03, "H3": 0.48, "H4": 0.06, "H5": 0.03, "H6": 0.05, "H7": 0.01, "H8": 0.02, "H9": 0.01, "H10": 0.01, "H11": 0.03, "H12": 0.0, "H13": 0.03, "H14": 0.03, "C1": 0.33, "C2": 1.7, "C3": -0.02, "C4": -0.05, "C5": 0.33, "C6": -0.02, "O1": -1.27, "O2": -1.18}, "mean_basin_volumes_Å3": {"N": 9.2, "H": 6.6, "Pd": 17.6, "C": 8.5, "O": 16.1}}, "structure": {"cell": {"a": 6.75, "b": 7.956, "c": 8.272, "alpha": 65.97, "beta": 84.53, "gamma": 80.13}, "sites": [["N", "2i", 0.0754, 0.2669, 0.8866], ["H", "2i", 0.036, 0.5173, 0.6661], ["H", "2i", 0.0513, 0.3145, 0.6223], ["H", "2i", 0.0107, 0.3225, 0.9754], ["H", "2i", 0.1449, 0.8676, 0.4684], ["H", "2i", 0.2974, 0.0184, 0.4884], ["H", "2i", 0.3268, 0.4055, 0.8071], ["H", "2i", 0.2894, 0.7364, 0.2391], ["H", "2i", 0.3034, 0.543, 0.1826], ["H", "2i", 0.3014, 0.51, 0.4081], ["H", "2i", 0.3141, 0.2699, 0.1349], ["H", "2i", 0.3609, 0.1802, 0.804], ["H", "2i", 0.3415, 0.0429, 0.1398], ["H", "2i", 0.3859, 0.775, 0.5574], ["H", "2i", 0.5413, 0.1761, 0.0568], ["Pd", "1a", 0, 0, 0], ["C", "2i", 0.0125, 0.6196, 0.2879], ["C", "2i", 0.1641, 0.8393, 0.7345], ["C", "2i", 0.2399, 0.6011, 0.2786], ["C", "2i", 0.2552, 0.8795, 0.5505], ["C", "2i", 0.2953, 0.2627, 0.8792], ["C", "2i", 0.3782, 0.1831, 0.0635], ["O", "2i", 0.1378, 0.6784, 0.8329], ["O", "2i", 0.1191, 0.9838, 0.772]], "relaxed_in": "r²SCAN+rVV10", "starting_structure": "a measured one from the Crystallography Open Database"}, "ground_state": {"method": "r²SCAN+rVV10", "program": "our DFT code", "energy_above_hull_meV_per_atom": 95, "magnetic_order": "none"}, "notes_on_the_results": {"notes": ["The basins leave out 3% of the cell, where the density is under 0.001 electrons per bohr³.", "The remaining notes are on the crystal's structure and ground state.", "Its volume ends 10% smaller than in the measured structure from which it began. The calculation leaves out thermal and zero-point expansion."]}, "run_times": {"this_property": ["Our DFT code, r²SCAN+rVV10 single point with Bader charges (47 atoms, 120 k-points): 29 s on 16 vCPUs (AMD EPYC)."]}}